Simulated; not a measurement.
{"formula": "Sc5Ir2Au2", "space_group": "Cmce", "property": "Mössbauer parameters", "of": {"nucleus": "197Au"}, "method": {"name": "r²SCAN", "program": "dft", "known_error": "Those of linear gold(I) were 11 to 38% too small, and those of square-planar gold(III) up to 1.9 mm/s off, most of all where the measured one is near zero."}, "notes": ["Spin–orbit coupling is left out, which can move the gradients at and beside Ir and Au. In our tests it moved some heavy elements' by next to nothing, and Bi's in Bi₂Se₃ by over half.", "The line was fitted to shifts from −1.47 to +2.45 mm/s, so one outside that range may be further off."], "values": {"sites": {"Au": {"isomer_shift_mm_per_s": null, "quadrupole_splitting_mm_per_s": -1.79, "Vzz_1e21_V_per_m2": -16.8, "asymmetry": 0.2, "Vzz_axis": "along a (towards a neighbouring Sc)"}}}, "structure": {"cell": {"a": 14.685, "b": 6.872, "c": 7.066}, "sites": [["Sc", "4a", 0, 0, 0], ["Sc", "16g", 0.1305, 0.176, 0.3246], ["Ir", "8f", 0, 0.1309, 0.6351], ["Au", "8d", 0.2122, 0, 0]], "relaxed_in": "r²SCAN", "starting_structure": "a calculated one from the Alexandria database"}, "ground_state": {"method": "r²SCAN", "program": "dft", "energy_above_hull_meV_per_atom": 68, "magnetic_order": "none"}, "notes_on_the_results": {"notes": ["The parameters are for atoms at rest. Velocities are for the γ ray of 77.3 keV. The splitting has the sign of eQVzz, for the ground level's tabulated quadrupole moment Q of +547 mb (Stone, IAEA, INDC(NDS)-0833, 2021).", "At Au the isomer shift comes out as +7.30 mm/s.", "By Löwdin's projections in the DFT code, Au's d orbitals hold 9.61 electrons, and dxy + dx²−y² − (dxz + dyz)/2 − dz² is +0.02, with z along the axis of Vzz. These counts move charge from anions to cations, so they compare only between sites with like neighbours, and to about 0.03 electron. A positive imbalance makes Vzz more positive, but uneven p orbitals, which aren't counted, often outweigh it.", "The isomer shift is against a source in Pt, from the density at the nucleus by a straight line that is fitted to the measured shifts of 12 sites. It misses those by nearly a fifth of their range, so the shift isn't given as a value."]}, "run_times": {"this_property": ["r²SCAN single point with electric field gradients (18 atoms, 640 k-points): 4.0 min on 4 vCPUs (Intel Xeon).", "r²SCAN single point with electric field gradients on a coarser k-mesh as a check (18 atoms, 300 k-points): 3.0 min on 4 vCPUs (Intel Xeon).", "r²SCAN single point (18 atoms, 300 k-points): 45 s on 16 vCPUs (Intel Xeon).", "Together these used 40 vCPU-minutes."]}}